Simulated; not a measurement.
{"formula": "Ru2Ge3", "space_group": "P-4c2", "property": "relaxed structure and ground state", "method": {"name": "LDA", "program": "dft", "in_general": "The crystal is relaxed with density functional theory in a plane-wave PAW code, using LDA, the local density approximation, with spin. DFT starts from a learned potential's guess (PET-MAD or PET-OMat) where that lies near the starting structure, and from the starting structure too where the guess goes far. A few collinear magnetic orders are tried wherever a moment survives, and the relaxation keeps the starting symmetry unless such an order lowers it. All this is at 0 K, for perfectly ordered crystals, without zero-point energy, spin–orbit coupling, a Hubbard U or long-range dispersion forces.", "caveats": ["Its PAW files were made for PBE, and in tests two programs' LDA formation energies typically differed by 0.01 eV per atom, and by 0.02 in oxides."]}, "structure": {"cell": {"a": 5.671, "c": 9.172}, "sites": [["Ru", "2a", 0, 0, 0.25], ["Ru", "2d", 0.5, 0.5, 0], ["Ru", "4i", 0, 0.5, 0.1244], ["Ge", "4e", 0.3272, 0.3272, 0.25], ["Ge", "8j", 0.1507, 0.2823, 0.9148]], "relaxed_in": "LDA", "starting_structure": "a calculated one from the Materials Project", "before_relaxation": {"space_group": "P-4c2", "cell": {"a": 5.739, "c": 9.28}, "sites": [["Ru", "2a", 0, 0, 0.25], ["Ru", "2d", 0.5, 0.5, 0], ["Ru", "4i", 0, 0.5, 0.1235], ["Ge", "4e", 0.3267, 0.3267, 0.25], ["Ge", "8j", 0.1515, 0.2824, 0.9144]]}}, "values": {"volume_Å3_per_atom": 14.75, "density_g_per_cm3": 9.46, "formation_energy_eV_per_atom": -0.381, "band_gap_eV": 0.34, "least_direct_gap_eV": 0.34, "magnetic_order": "none"}, "notes_on_the_results": {"notes": ["Relaxed Ru₂Ge₃: space group P-4c2, 20 atoms in the primitive cell, 14.75 Å³ per atom, 9.46 g/cm³", "Neighbours: Ru1 has 6 Ge (4 at 2.36 and 2 at 2.62 Å) and 4 Ru at 3.06 Å. Ru2 has 8 Ge (4 at 2.46 and 4 at 2.68 Å) and 4 Ru at 3.06 Å. Ru3 has 8 Ge (6 at 2.39 to 2.57 and 2 at 3.06 Å) and 4 Ru at 3.06 Å. Ge1 has 5 Ru (2 at 2.39, 1 at 2.62 and 2 at 2.68 Å) and 3 Ge (1 at 2.77 and 2 at 2.86 Å). Ge2 has 5 Ru (4 at 2.36 to 2.57 and 1 at 3.06 Å) and 4 Ge (1 at 2.86, 1 at 3.00 and 2 at 3.01 Å).", "Formation energy: −0.381 eV per atom, from hcp Ru (space group P6_3/mmc) and Ge (space group Fd-3m).", "Magnetism: no moments survive from a start with parallel spins.", "Band gap (LDA): 0.34 eV, direct, at Γ."]}, "run_times": {"this_calculation": ["LDA single point, 4 runs (20 atoms): from 7 s (36 k-points, light settings) to 24 s (36 k-points, spin-polarised) on 4 vCPUs (AMD EPYC), summing to 61 s.", "LDA relaxation (20 atoms, 64 k-points, 5 steps): 19 s on 4 vCPUs (AMD EPYC).", "LDA single point with band energies (20 atoms, 72 k-points, bands at 63 k-points): 25 s on 16 vCPUs (Intel Xeon).", "LDA single point with band energies, 2 runs (20 atoms, 72 k-points): 14 s (bands at 5 k-points) and 18 s (bands at 13 k-points) on 4 vCPUs (AMD EPYC).", "Together these used 14 vCPU-minutes."]}}